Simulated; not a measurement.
{"property": "formation energy and charge levels of a defect in a 2D semiconductor or insulator", "host": "monolayer MoTe₂ (2H)", "formula": "MoTe2", "defect": "Zn on a site of Mo beside an adatom of H", "symbol": "Zn_Mo–H_ad", "series": ["Atoms on a site of Mo, beside an adatom of H, in monolayer MoTe₂, with what is put in changing", "Monolayers with Zn on the site of a cation beside H as an adatom, with the host changing"], "method": "Plane-wave PAW DFT in our DFT code, on a free-standing monolayer that repeats only in its plane, with no symmetry and no vibrations. r²SCAN+rVV10 made 131 rough relaxations in a cell of 36 sites at one k-point, from different sites, remade bonds, random moves and net spins, and from the lowest neutral shapes among 120 relaxations in a learned potential. The search had no starts from the learned potential PET-MAD. In 3,051 other cases its starts gave a neutral form over 0.1 eV (4% of a typical gap) below the other first starts' in 1.0%, and such a form of another defect in 2.4%. That test covered only neutral states. r²SCAN+rVV10 relaxed the lowest few at each charge in the main cell of 108 sites at Γ, and HSE06, which has no dispersion here, relaxed the lowest few of those, and each charge's shape at the next. r²SCAN+rVV10 also tried HSE06's lowest. rev-vdW-DF2 relaxed only r²SCAN+rVV10's lowest, or failing that HSE06's. Each of these three functionals has its own lattice, which is held. Forces were brought under 0.025 eV/Å. The charges from −2 to +2 were tried. The screened hybrid is a single point on HSE06's structure. It is r²SCAN with a share of exact exchange that follows the sheet's calculated screening, from 5% at short range to 100% at long range. Spin–orbit coupling is only in the values that name it, which are single points with any moment along the normal. Each listed charge's lowest state in the main cell was tested by our DFT code's search for lower electronic states. A charged cell is corrected to a lone defect by our own form of the dielectric-slab correction (after Komsa and others, Phys. Rev. X 4, 031044), with r²SCAN+rVV10's static polarisabilities and the far atoms' potentials.", "lab_check_and_known_error": "This kind missed its lab check for levels, sites and ionisation energies, and passed it for the type of doping. The levels were measured by tunnelling in Mo and W dichalcogenides on substrates, while these sheets are free, and are themselves uncertain by 0.1 to 0.35 eV. With spin–orbit shifts added, HSE06's one-electron levels missed 21 measured depths by 0.30 eV on average (14% of the gap, against a mark of 10%), mostly by being shallower, and ordered 87% of clearly different pairs rightly. Its charge transition levels missed 12 by 0.29 eV (15%), the screened hybrid's by 0.27 (14%), and both ordered only 55% rightly. HSE06 had the measured type of doping in 24 of 26 cases, and the site, shape or spin in 10 of 14, some of them measured on thicker crystals, and two hosts' ionisation energies missed by 3% on average. Before doubtful measurements were set aside those were 25 of 29, 10 of 15 and, for three hosts, 6%. No formation energy was checked against a measurement. In r²SCAN+rVV10, and mostly in Mo and W dichalcogenides, a cell about twice as large moved formation energies and levels by 0.02 eV on average (under 1% of the mean energy or gap), though a shallow carrier's can move by 0.2. In that functional VASP repeated 49 formation energies to 0.02 eV on average (0.7% of their mean size), and 99 levels to under 0.01 eV (0.3% of the gap). In 59 cases from across this kind, a search with three times the starts found an HSE06 state that was over 0.1 eV lower (4% of a typical gap) at 10 of 195 charges, by up to 0.85 eV, though at none in a Mo or W dichalcogenide.", "definitions": "A defect counts as named while its guests stay near their sites and no other atom leaves its own by most of a bond. Other defects of the same atoms, such as swaps, weren't searched in full. Charge transition levels are thermodynamic, between the lowest shapes and spins found at each charge, and include the weakly screened energy of charging a sheet in vacuum. Of the band gaps, only the screened hybrid's and G₀W₀'s have that energy too, so a level just beyond another method's edge (a negative depth) can be inside a free sheet's gap. The screened hybrid's depths can be a few tenths of an eV too large, as its gap is mostly wider than G₀W₀'s and lacks spin–orbit coupling. A substrate or a dielectric would narrow the gap, and make donors and acceptors shallower. A carrier spreads over the cell if its mean weight on the outer half of the atoms is over 60% of that on all. A charge that is only such a carrier isn't counted, and a method that doesn't hold a charge has no value for its levels. A defect that is positive at mid-gap acts as a donor, and one that is negative as an acceptor, while a neutral one may still be a deep trap. There two charges are given where a level lies within 0.1 eV, and a neutral defect's spread carrier counts as given up. The screening length is 2π times the in-plane polarisability. One-electron levels are Kohn–Sham eigenvalues above that method's valence band, aligned by the far atoms with no charge correction. They're among the ten bands on either side of the last filled one, less those that spread over the cell. Without spin or spin–orbit coupling each holds two electrons. HSE06's solid reservoirs have r²SCAN+rVV10's cells, which are scaled to its own minimum unless they hold layers, chains or molecules. In a limit that is rich in one of the host's elements, the monolayer sets the other's, and no further compound is considered. A method in which the monolayer is unstable against its elements has no such limits. Heights count from the bent sheet, and nearest atoms are in Å from the defect's middle, with z along the normal. Moments are Hirshfeld's. A small v is a vacancy.", "notes": ["In HSE06 and r²SCAN+rVV10 neutral Zn_Mo–H_ad is metastable, since the same atoms are lower as another defect, which is described at the end. No barrier between them was calculated, and no other neutral value is of that form.", "Zn_Mo–H_ad(+1) is counted, in r²SCAN+rVV10 and the runs that start from it, with a net spin of 0 μB.", "Zn_Mo–H_ad(+1) has another spin within 0.05 eV in HSE06, so its spin is undecided.", "Zn_Mo–H_ad(-1) is counted, in r²SCAN+rVV10 and the runs that start from it, with a net spin of 2 μB.", "Zn_Mo–H_ad(-1) has another spin within 0.05 eV in HSE06, so its spin is undecided.", "Zn_Mo–H_ad(-1) has opposed moments in HSE06, which favours them, so it may be a broken-symmetry stand-in for the true spin state. Its largest moment is 0.8 μB there, and 0.6 in r²SCAN+rVV10.", "Zn_Mo–H_ad(-2) has opposed moments in HSE06, which favours them, so it may be a broken-symmetry stand-in for the true spin state. Its largest moment is 0.8 μB there, and 0.6 in r²SCAN+rVV10.", "In r²SCAN+rVV10 the level to the charge +2 lies well inside the valence band, and isn't listed.", "In HSE06 the charge +1 is stable over less than 0.15 eV, which is within the method's error.", "In HSE06 and the screened hybrid the charge -2 is stable over less than 0.15 eV, which is within the method's error."], "host_values": {"lattice_constants_Å": {"HSE06": [3.512], "r²SCAN+rVV10": [3.54], "rev-vdW-DF2": [3.538]}, "bonds_in_HSE06_Å": {"Mo–Te": [2.7]}, "band_gap_eV": {"HSE06": 1.57, "screened hybrid": 1.9, "r²SCAN+rVV10": 1.17, "rev-vdW-DF2": 1.11, "r²SCAN+rVV10 with spin–orbit coupling": 1.04, "G₀W₀ from r²SCAN, on HSE06's structure": 1.67}, "valence_band_from_the_vacuum_eV": {"HSE06": -5.22, "screened hybrid": -5.4, "r²SCAN+rVV10": -5.08, "rev-vdW-DF2": -5.08, "r²SCAN+rVV10 with spin–orbit coupling": -4.95}, "static_screening_length_in_r²SCAN+rVV10_Å": 67.6, "carriers_trapped_by_the_perfect_sheet": {"about": "In the same cells and methods, the sheet with no defect was searched for a pair of holes or of electrons that traps itself, from joined atoms and broken bonds, and in HSE06 for a single carrier, from a few distortions. A positive depth means that they are lower trapped than in the band, and a negative one that the state is metastable. No barrier to trapping was calculated, and none of this was checked against a measurement.", "states": [{"carriers": "an electron", "structure_in_HSE06": "No bond is made or broken. The largest moment is 0.78 μB, on Mo.", "transition": "(0/-1)", "below_the_conduction_band_eV": {"HSE06": -0.06, "screened hybrid": 0.02}}, {"carriers": "two electrons", "structure_in_HSE06": "No bond is made or broken. The largest moment is 0.80 μB, on Mo.", "transition": "(0/-2)", "below_the_conduction_band_eV": {"HSE06": -0.33, "screened hybrid": -0.24}}]}, "formation_energy_eV_per_formula_unit": {"HSE06": -1.0, "r²SCAN+rVV10": -0.66, "rev-vdW-DF2": -0.53}}, "formation_energy_when_neutral_eV": {"caution": "Some of these results are doubtful; see the notes after them.", "from hcp Zn, H₂ gas and bcc Mo": {"HSE06": 3.23, "r²SCAN+rVV10": 3.07, "rev-vdW-DF2": 3.17}, "on the two limits": "They are lower bounds, since a guest's own compounds with the host's elements may form first, which can raise them by several eV.", "Mo-rich, with Zn from hcp Zn and H from H₂ gas": {"HSE06": 3.23, "r²SCAN+rVV10": 3.07, "rev-vdW-DF2": 3.17}, "Te-rich, with Zn from hcp Zn and H from H₂ gas": {"HSE06": 2.23, "r²SCAN+rVV10": 2.41, "rev-vdW-DF2": 2.64}, "notes_on_the_results": {"caution": ["At the charge 0 the same atoms were 0.1 eV lower as another defect, in r²SCAN+rVV10, which isn't counted."]}}, "energy_to_part_it_into_its_two_neutral_defects_eV": {"HSE06": 1.74, "r²SCAN+rVV10": 1.7, "rev-vdW-DF2": 1.7}, "charge_with_the_Fermi_level_at_mid_gap": {"HSE06": "0 or -1", "screened hybrid": "0", "r²SCAN+rVV10": "0 or -1", "rev-vdW-DF2": "0 or -1"}, "charges_stable_within_the_gap": {"HSE06": [1, 0, -1, -2], "screened hybrid": [1, 0, -1, -2]}, "charge_transition_levels": [{"transition": "(+1/0)", "caution": "Some of these results are doubtful; see the notes after them.", "from_the_vacuum_eV": {"HSE06": -5.12, "screened hybrid": -5.08, "r²SCAN+rVV10": -5.1, "rev-vdW-DF2": -5.04, "r²SCAN+rVV10 with spin–orbit coupling": -5.07}, "above_the_valence_band_eV": {"HSE06": 0.09, "screened hybrid": 0.32, "r²SCAN+rVV10": -0.02, "rev-vdW-DF2": 0.04, "r²SCAN+rVV10 with spin–orbit coupling": -0.12}, "below_the_conduction_band_eV": {"HSE06": 1.48, "screened hybrid": 1.58, "r²SCAN+rVV10": 1.2, "rev-vdW-DF2": 1.06, "r²SCAN+rVV10 with spin–orbit coupling": 1.16}, "notes_on_the_results": {"caution": ["At the charge +1, r²SCAN+rVV10 has another shape or spin than HSE06, and rev-vdW-DF2 starts from that. At the charge 0 the same atoms were 0.1 eV lower as another defect, in r²SCAN+rVV10, which isn't counted."]}}, {"transition": "(0/-1)", "caution": "Some of these results are doubtful; see the notes after them.", "from_the_vacuum_eV": {"HSE06": -4.38, "screened hybrid": -4.33, "r²SCAN+rVV10": -4.39, "rev-vdW-DF2": -4.47, "r²SCAN+rVV10 with spin–orbit coupling": -4.37}, "above_the_valence_band_eV": {"HSE06": 0.84, "screened hybrid": 1.07, "r²SCAN+rVV10": 0.68, "rev-vdW-DF2": 0.61, "r²SCAN+rVV10 with spin–orbit coupling": 0.57}, "below_the_conduction_band_eV": {"HSE06": 0.73, "screened hybrid": 0.84, "r²SCAN+rVV10": 0.49, "rev-vdW-DF2": 0.5, "r²SCAN+rVV10 with spin–orbit coupling": 0.46}, "notes_on_the_results": {"caution": ["At the charge -1, r²SCAN+rVV10 has another shape or spin than HSE06, and rev-vdW-DF2 starts from that. At the charge 0 the same atoms were 0.1 eV lower as another defect, in r²SCAN+rVV10, which isn't counted."]}}, {"transition": "(-1/-2)", "from_the_vacuum_eV": {"HSE06": -3.74, "screened hybrid": -3.69, "r²SCAN+rVV10": -3.71, "rev-vdW-DF2": -3.76, "r²SCAN+rVV10 with spin–orbit coupling": -3.69}, "above_the_valence_band_eV": {"HSE06": 1.47, "screened hybrid": 1.71, "r²SCAN+rVV10": 1.36, "rev-vdW-DF2": 1.32, "r²SCAN+rVV10 with spin–orbit coupling": 1.25}, "below_the_conduction_band_eV": {"HSE06": 0.1, "screened hybrid": 0.19, "r²SCAN+rVV10": -0.19, "rev-vdW-DF2": -0.21, "r²SCAN+rVV10 with spin–orbit coupling": -0.21}, "notes_on_the_results": {"caution": ["In HSE06 and the screened hybrid the perfect sheet's own level for trapped electrons is deeper than this one or within 0.2 eV of it, so in this step the defect holds them little better, if at all. At the charge -1, r²SCAN+rVV10 has another shape or spin than HSE06, and rev-vdW-DF2 starts from that."]}}], "agreement_of_the_methods": "HSE06, r²SCAN+rVV10 and rev-vdW-DF2 agree on the sign of the formation energy from the elements, and span 0.16 eV, or 5% of the largest. HSE06, screened hybrid, r²SCAN+rVV10 and rev-vdW-DF2 agree on its charge at mid-gap, though a level lies close to there. From the vacuum, the 4 functionals' (+1/0) levels span 0.08 eV, or 5% of HSE06's gap. From the vacuum, the 4 functionals' (0/-1) levels span 0.14 eV, or 9% of HSE06's gap. From the vacuum, the 4 functionals' (-1/-2) levels span 0.07 eV, or 4% of HSE06's gap.", "states": [{"charge": 1, "method": "HSE06", "net_spin_μB": 4, "structure": "One Zn lies 0.22 Å along the normal and 0.47 Å sideways from a site of Mo, with 5 Te at 2.67 (×2), 2.70 (×2) and 2.72 Å and 2 Mo at 3.27 and 3.29 Å. From it, that site's other neighbours are 1 Te at 3.38 Å. One H lies 1.35 Å beyond the sheet's outer plane of atoms, leaning from its nearest atom, with 1 Te at 1.69 Å. The Zn and the H are 5.05 Å apart.", "largest_moments_μB": ["Mo 0.57", "Mo 0.57", "Mo 0.47", "Mo 0.47", "Mo 0.44", "Mo 0.44", "Te 0.22"], "Bader_charges_e": ["Zn +0.50", "H -0.23"], "one_electron_levels_in_the_gap_eV": {"HSE06": ["0.05: up, filled, 67% on Mo, 31% on Te", "1.03: up, empty, 73% on Mo, 26% on Te", "1.36: up, empty, 58% on Mo, 39% on Te", "1.46: up, empty, 60% on Mo, 39% on Te", "0.50: down, empty, 77% on Te, 17% on Mo, 6% on Zn", "0.96 (×2): down, empty, 67% on Mo, 29% on Te", "1.04: down, empty, 68% on Mo, 31% on Te"], "r²SCAN+rVV10 with spin–orbit coupling": ["0.22: empty", "0.38 (×2): empty", "0.41: empty", "0.81: empty", "0.90: empty"]}, "charge_correction_eV": 0.65, "nearest_atoms": ["Zn 1.60 0.92 -0.23", "H -1.60 -0.92 3.21", "Te -0.69 -0.39 1.89", "Te -0.53 -0.30 -1.42", "Te 3.15 -0.47 -1.89", "Te 1.16 2.97 -1.88", "Te 1.18 2.81 1.65", "Te 3.02 -0.37 1.66", "Te -2.40 -3.46 1.92", "Te -4.20 -0.34 1.92", "Mo 4.86 0.66 -0.08", "Mo 3.00 3.89 -0.08", "Mo -0.67 -2.52 0.13", "Mo -2.52 0.68 0.13", "Mo 3.05 -2.49 -0.03", "Mo -0.64 3.90 -0.03", "Te 4.72 2.73 -1.85", "Te 1.24 -3.39 1.82", "Te -2.32 2.78 1.82", "Te 4.70 2.72 1.70"], "next_states_found": [{"higher_by_eV": {"HSE06": 0.01}, "net_spin_μB": 2, "structure": "One Zn lies 0.37 Å along the normal and 0.44 Å sideways from a site of Mo, with 5 Te at 2.64 (×2), 2.69 and 2.73 (×2) Å. From it, that site's other neighbours are 1 Te at 3.45 Å. One H lies 1.35 Å beyond the sheet's outer plane of atoms, leaning from its nearest atom, with 1 Te at 1.68 Å. The Zn and the H are 5.11 Å apart."}, {"higher_by_eV": {"HSE06": 0.25}, "net_spin_μB": 4, "structure": "One Zn lies 0.22 Å along the normal and 0.47 Å sideways from a site of Mo, with 5 Te at 2.67 (×2) and 2.70 (×3) Å and 2 Mo at 3.29 Å. From it, that site's other neighbours are 1 Te at 3.75 Å. One H lies 1.76 Å along the normal and 0.82 Å sideways from a site of Mo, with 1 Te at 1.68 Å. The sheet bends by 0.1 Å across the cell. The Zn and the H are 2.41 Å apart."}]}, {"charge": 0, "method": "HSE06", "net_spin_μB": 3, "structure": "One Zn lies 0.26 Å along the normal and 0.58 Å sideways from a site of Mo, with 5 Te at 2.68 (×2) and 2.73 (×3) Å and 2 Mo at 3.15 Å. From it, that site's other neighbours are 1 Te at 3.47 Å. One H lies 1.35 Å beyond the sheet's outer plane of atoms, leaning from its nearest atom, with 1 Te at 1.69 Å. The Zn and the H are 5.13 Å apart.", "largest_moments_μB": ["Mo 0.67", "Mo 0.67", "Mo 0.44", "Mo 0.44", "Mo 0.39", "Mo 0.38", "Mo 0.19"], "Bader_charges_e": ["Zn +0.56", "H -0.24"], "one_electron_levels_in_the_gap_eV": {"HSE06": ["0.16 (×2): up, filled, 54% on Te, 42% on Mo", "1.05: up, empty, 73% on Mo, 26% on Te", "1.44: up, empty, 56% on Mo, 41% on Te", "0.20: down, filled, 76% on Te, 19% on Mo, 5% on Zn", "0.96: down, empty, 60% on Mo, 36% on Te", "1.05: down, empty, 72% on Mo, 24% on Te", "1.14: down, empty, 68% on Mo, 31% on Te"], "r²SCAN+rVV10 with spin–orbit coupling": ["0.05: filled", "0.10 (×2): filled", "0.49 (×2): empty", "0.61: empty", "0.70: empty"]}, "nearest_atoms": ["Zn 1.63 0.94 -0.27", "H -1.63 -0.94 3.21", "Te -0.72 -0.42 1.89", "Te -0.52 -0.30 -1.39", "Te 1.07 2.96 -1.94", "Te 3.10 -0.56 -1.95", "Te 2.96 -0.44 1.68", "Te 1.09 2.78 1.68", "Te -2.46 -3.49 1.92", "Te -4.25 -0.38 1.92", "Mo 4.76 0.61 -0.10", "Mo 2.90 3.82 -0.10", "Mo -2.57 0.63 0.14", "Mo -0.74 -2.54 0.14", "Mo 3.02 -2.53 -0.02", "Mo -0.68 3.88 -0.01", "Te 4.64 2.68 -1.86", "Te 4.60 2.66 1.68", "Te 1.20 -3.42 1.82", "Te -2.37 2.75 1.82"], "next_states_found": [{"higher_by_eV": {"HSE06": 0.05}, "net_spin_μB": 1, "structure": "One Zn lies 0.27 Å along the normal and 0.56 Å sideways from a site of Mo, with 5 Te at 2.69 (×2), 2.73 (×2) and 2.74 Å and 2 Mo at 3.17 Å. From it, that site's other neighbours are 1 Te at 3.47 Å. One H lies 1.35 Å beyond the sheet's outer plane of atoms, leaning from its nearest atom, with 1 Te at 1.69 Å. The Zn and the H are 5.14 Å apart. Its moments are opposed (a broken-symmetry state), so this isn't a true gap between multiplets."}]}, {"charge": -1, "method": "HSE06", "net_spin_μB": 0, "structure": "One Zn lies 0.20 Å along the normal and 0.69 Å sideways from a site of Mo, with 5 Te at 2.70 (×2), 2.71 (×2) and 2.77 Å and 2 Mo at 3.03 Å. From it, that site's other neighbours are 1 Te at 3.53 Å. One H lies 1.37 Å beyond the sheet's outer plane of atoms, leaning from its nearest atom, with 1 Te at 1.69 Å. The Zn and the H are 5.19 Å apart.", "largest_moments_μB": ["Mo 0.84", "Mo -0.84", "Mo 0.61", "Mo -0.61", "Mo -0.42", "Mo 0.41", "Mo 0.15"], "Bader_charges_e": ["Zn +0.54", "H -0.26"], "one_electron_levels_in_the_gap_eV": {"HSE06": ["0.18: up, filled, 50% on Mo, 47% on Te", "0.27: up, filled, 63% on Te, 32% on Mo", "1.13: up, empty, 65% on Mo, 33% on Te", "1.35: up, empty, 62% on Mo, 36% on Te", "0.18: down, filled, 49% on Mo, 47% on Te", "0.27: down, filled, 63% on Te, 33% on Mo", "1.13: down, empty, 65% on Mo, 33% on Te", "1.35: down, empty, 62% on Mo, 36% on Te"], "r²SCAN+rVV10 with spin–orbit coupling": ["0.15 (×2): filled", "0.18: filled", "0.21: filled", "0.61: empty", "0.73: empty", "0.78: empty"]}, "charge_correction_eV": 0.64, "nearest_atoms": ["Zn 1.68 0.97 -0.20", "H -1.68 -0.97 3.24", "Te -0.78 -0.45 1.90", "Te -0.52 -0.30 -1.33", "Te 1.00 2.92 -1.93", "Te 3.03 -0.59 -1.93", "Te 1.03 2.77 1.72", "Te 2.92 -0.49 1.72", "Te -2.54 -3.53 1.95", "Te -4.33 -0.43 1.95", "Mo 4.68 0.59 -0.09", "Mo 2.86 3.76 -0.09", "Mo -0.87 -2.57 0.15", "Mo -2.66 0.54 0.15", "Mo -0.69 3.90 -0.01", "Mo 3.04 -2.55 -0.01", "Te 4.59 2.65 -1.86", "Te 4.56 2.63 1.70", "Te 1.14 -3.42 1.79", "Te -2.39 2.70 1.79"], "next_states_found": [{"higher_by_eV": {"HSE06": 0.01}, "net_spin_μB": 2, "structure": "One Zn lies 0.28 Å along the normal and 0.70 Å sideways from a site of Mo, with 5 Te at 2.65, 2.67, 2.72, 2.74 and 2.80 Å and 2 Mo at 3.04 Å. From it, that site's other neighbours are 1 Te at 3.58 Å. One H lies 1.37 Å beyond the sheet's outer plane of atoms, leaning from its nearest atom, with 1 Te at 1.70 Å. The Zn and the H are 5.24 Å apart. Its moments are opposed (a broken-symmetry state), so this isn't a true gap between multiplets."}, {"higher_by_eV": {"HSE06": 0.08}, "net_spin_μB": 4, "structure": "One Zn lies 0.22 Å along the normal and 0.63 Å sideways from a site of Mo, with 5 Te at 2.69 (×2), 2.72 (×2) and 2.78 Å and 2 Mo at 3.15 Å. From it, that site's other neighbours are 1 Te at 3.51 Å. One H lies 1.38 Å beyond the sheet's outer plane of atoms, leaning from its nearest atom, with 1 Te at 1.69 Å. The Zn and the H are 5.16 Å apart."}]}, {"charge": -2, "method": "HSE06", "net_spin_μB": 1, "structure": "One Zn lies 0.19 Å along the normal and 0.70 Å sideways from a site of Mo, with 5 Te at 2.67, 2.69 (×3) and 2.82 Å and 2 Mo at 3.06 Å. From it, that site's other neighbours are 1 Te at 3.51 Å. One H lies 1.36 Å beyond the sheet's outer plane of atoms, leaning from its nearest atom, with 1 Te at 1.70 Å. The Zn and the H are 5.16 Å apart.", "largest_moments_μB": ["Mo 0.80", "Mo 0.78", "Mo -0.72", "Mo 0.62", "Mo -0.57", "Mo 0.34", "Mo 0.17"], "Bader_charges_e": ["Zn +0.55", "H -0.27"], "one_electron_levels_in_the_gap_eV": {"HSE06": ["0.06: up, filled, 69% on Mo, 30% on Te", "0.20: up, filled, 67% on Mo, 29% on Te", "0.27: up, filled, 63% on Mo, 35% on Te", "0.38: up, filled, 76% on Te, 18% on Mo, 5% on Zn", "1.31: up, empty, 51% on Mo, 46% on Te", "0.21: down, filled, 55% on Mo, 43% on Te", "0.33: down, filled, 65% on Te, 30% on Mo, 5% on Zn", "0.45: down, filled, 57% on Mo, 39% on Te, 5% on Zn", "1.38: down, empty, 68% on Mo, 31% on Te"], "r²SCAN+rVV10 with spin–orbit coupling": ["0.04: filled", "0.18 (×2): filled", "0.27 (×2): filled", "0.31: filled", "0.37: filled", "0.81: empty", "0.95: empty"]}, "charge_correction_eV": 2.59, "nearest_atoms": ["Zn 1.67 0.98 -0.19", "H -1.67 -0.98 3.22", "Te -0.78 -0.45 1.88", "Te -0.56 -0.30 -1.35", "Te 3.00 -0.56 -1.92", "Te 2.89 -0.47 1.72", "Te 1.00 2.92 -1.92", "Te 1.03 2.78 1.70", "Te -2.55 -3.52 1.92", "Te -4.34 -0.44 1.95", "Mo 2.84 3.80 -0.09", "Mo 4.71 0.58 -0.08", "Mo -0.83 -2.56 0.14", "Mo -2.67 0.51 0.14", "Mo 2.98 -2.57 -0.01", "Te 4.57 2.65 -1.84", "Mo -0.71 3.94 -0.02", "Te 4.54 2.64 1.69", "Te 1.12 -3.44 1.80", "Te -2.39 2.68 1.76"], "next_states_found": [{"higher_by_eV": {"HSE06": 0.04}, "net_spin_μB": 1, "structure": "One Zn lies 0.14 Å along the normal and 0.82 Å sideways from a site of Mo, with 5 Te at 2.67 (×4) and 2.91 Å and 2 Mo at 2.98 Å. From it, that site's other neighbours are 1 Te at 3.55 Å. One H lies 1.34 Å beyond the sheet's outer plane of atoms, leaning from its nearest atom, with 1 Te at 1.70 Å. The Zn and the H are 5.21 Å apart. Its moments are opposed (a broken-symmetry state), so this isn't a true gap between multiplets."}, {"higher_by_eV": {"HSE06": 0.12}, "net_spin_μB": 3, "structure": "One Zn lies 0.17 Å along the normal and 0.77 Å sideways from a site of Mo, with 5 Te at 2.69 (×4) and 2.88 Å and 2 Mo at 2.98 Å. From it, that site's other neighbours are 1 Te at 3.57 Å. One H lies 1.38 Å beyond the sheet's outer plane of atoms, leaning from its nearest atom, with 1 Te at 1.70 Å. The Zn and the H are 5.23 Å apart."}]}], "lowest_neutral_shapes_of_the_search": [{"method": "r²SCAN+rVV10, roughly, in the small cell", "above_the_lowest_eV": 0.0, "net_spin_μB": 1, "structure": "One Zn lies 0.30 Å along the normal and 0.91 Å sideways from a site of Mo, with 5 Te at 2.61 (×2), 2.69 (×2) and 3.00 Å and 2 Mo at 2.90 Å. From it, that site's other neighbours are 1 Te at 3.75 Å. One H lies 1.37 Å beyond the sheet's outer plane of atoms, leaning from its nearest atom, with 1 Te at 1.70 Å. The Zn and the H are 5.40 Å apart."}, {"method": "r²SCAN+rVV10, roughly, in the small cell", "above_the_lowest_eV": 0.18, "net_spin_μB": 1, "structure": "One Zn lies 0.33 Å along the normal and 0.89 Å sideways from a site of Mo, with 5 Te at 2.61 (×2), 2.72 (×2) and 2.94 Å and 2 Mo at 2.93 Å. From it, that site's other neighbours are 1 Te at 4.10 Å. One H lies 1.65 Å along the normal and 0.76 Å sideways from a site of Mo, with 1 Te at 1.70 Å. The Zn and the H are 2.61 Å apart."}, {"method": "r²SCAN+rVV10, roughly, in the small cell", "above_the_lowest_eV": 0.27, "net_spin_μB": 1, "structure": "One Zn lies 0.24 Å along the normal and 0.70 Å sideways from a site of Mo, with 5 Te at 2.65, 2.70 (×2), 2.76 and 2.78 Å and 2 Mo at 3.05 and 3.07 Å. From it, that site's other neighbours are 1 Te at 3.88 Å. One H lies 1.70 Å along the normal and 0.81 Å sideways from a site of Mo, with 1 Te at 1.70 Å. The Zn and the H are 2.47 Å apart."}, {"method": "r²SCAN+rVV10, roughly, in the small cell", "above_the_lowest_eV": 0.7, "net_spin_μB": 5, "structure": "One Zn lies 0.23 Å along the normal and 0.52 Å sideways from a site of Mo, with 5 Te at 2.64, 2.69 (×2) and 2.73 (×2) Å and 1 Mo at 3.27 Å. From it, that site's other neighbours are 1 Te at 3.79 Å. One H lies 1.70 Å along the normal and 0.84 Å sideways from a site of Mo, with 1 Te at 1.68 Å. The Zn and the H are 2.39 Å apart."}], "the_same_neutral_atoms_as_another_defect": {"lower_by_eV": {"HSE06": 0.03, "r²SCAN+rVV10": 0.05}, "method": "HSE06", "net_spin_μB": 1, "structure": "One Zn lies 0.61 Å sideways from a site of Mo, with 5 Te at 2.69 (×2), 2.74 (×2) and 2.98 Å and 2 Mo at 3.09 and 3.15 Å. From it, that site's other neighbours are 1 Te at 3.13 Å. One H lies in the sheet's middle plane, bridging two atoms, with 2 Mo at 1.86 and 1.88 Å. The Zn and the H are 2.77 Å apart."}, "run_times": ["r²SCAN+rVV10 single point in our DFT code (36 atoms): 14 s on 4 vCPUs (AMD EPYC).", "r²SCAN+rVV10 rough relaxations of the search, up to eight in turn, in our DFT code, 24 runs (37 atoms): 69 to 1,779 s each on 4 vCPUs (AMD EPYC 9755).", "relaxations with a learned potential, and not DFT (37 atoms): 3 s on one shared H100.", "r²SCAN+rVV10 single point in our DFT code, 6 runs (108 to 109 atoms): 46 to 411 s each on 16 vCPUs (AMD EPYC, AMD EPYC 9755).", "r²SCAN+rVV10 relaxation in our DFT code, 28 runs (109 atoms): 302 to 3,648 s each on 16 vCPUs (AMD EPYC 9755, Intel Xeon 6975P-C, Intel Xeon Platinum 8488C).", "HSE06 single point in our DFT code (108 atoms): 408 s on 16 vCPUs (AMD EPYC).", "HSE06 relaxation in our DFT code, 23 runs (109 atoms): 26 to 175 s each on one H100.", "r²SCAN+rVV10 search for a lower electronic state in our DFT code, 6 runs (109 atoms): 1,001 to 3,231 s each on 16 vCPUs (AMD EPYC 9755).", "HSE06 search for a lower electronic state in our DFT code, 5 runs (109 atoms): 79 to 88 s each on one H100.", "screened hybrid single point in our DFT code (108 atoms): 43 s on one H200.", "screened hybrid single point with a search for a lower electronic state in our DFT code, 4 runs (109 atoms): 163 to 202 s each on one H100.", "rev-vdW-DF2 single point in our DFT code (108 atoms): 52 s on 16 vCPUs (AMD EPYC).", "rev-vdW-DF2 relaxation with a search for a lower electronic state in our DFT code, 4 runs (109 atoms): 684 to 1,305 s each on 16 vCPUs (AMD EPYC 9755).", "r²SCAN+rVV10 spin–orbit single point in our DFT code (108 atoms): 17 s on one H100.", "r²SCAN+rVV10 spin–orbit single point with a search for a lower electronic state in our DFT code, 4 runs (109 atoms): 78 to 89 s each on one H100."]}